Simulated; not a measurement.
{"formula": "Pd3BiTe", "space_group": "P2/m", "property": "Bader charges", "method": {"name": "r²SCAN, with Bader's analysis of the density", "program": "our DFT code", "known_error": "In our tests on over 100 crystals, our DFT code's and VASP's mean charges of an element differed by 0.01 e in the median, and by about 0.3 e at most, in perchlorates, where our DFT code's match a calculation with all the electrons."}, "notes": ["A Bader charge is not an oxidation state: in a salt it's usually smaller, and in an alloy it also counts how the atoms share the space.", "Our own script averages the atoms' charges, and gives any maximum of the density on a bond between two like atoms of a non-metal or metalloid to those atoms.", "Electrons between the atoms, as in an electride, count as an atom's unless the density has a maximum there.", "The values leave out spin–orbit coupling."], "values": {"mean_charges_e": {"Pd": -0.21, "Bi": 0.55, "Te": 0.07}, "mean_basin_volumes_Å3": {"Pd": 18.2, "Bi": 25.2, "Te": 29.5}}, "structure": {"cell": {"a": 5.862, "b": 5.739, "c": 6.546, "beta": 97.68}, "sites": [["Pd", "2i", 0, 0.2512, 0], ["Pd", "2j", 0.5, 0.2574, 0], ["Pd", "2m", 0.3001, 0, 0.3121], ["Bi", "2m", 0.2166, 0, 0.7146], ["Te", "2n", 0.2864, 0.5, 0.2791]], "relaxed_in": "r²SCAN", "starting_structure": "a calculated one from the Alexandria database"}, "ground_state": {"method": "r²SCAN", "program": "our DFT code", "energy_above_hull_meV_per_atom": 91, "magnetic_order": "none"}, "run_times": {"this_property": ["Our DFT code, r²SCAN single point with Bader charges (10 atoms, 420 k-points): 36 s on 16 vCPUs (Intel Xeon)."]}}